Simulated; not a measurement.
{"formula": "Mg4TeSe3", "space_group": "R3m", "property": "surface energy and band edges", "of": {"face": "(1 1 -2 3)", "terminations": ["Te, with Mg at 0.17 Å beneath it as cut", "Mg, with Se at 0.12 Å, Mg at 0.51 Å, Se at 0.63 Å, Mg at 1.02 Å and Se at 1.14 Å beneath it as cut"]}, "method": {"name": "r²SCAN+rVV10 on a slab", "program": "dft"}, "notes": ["The slab's two sides differ, so its energy and stress are their means, and any pair of numbers is in the order of the terminations.", "The slab is bare and stoichiometric. A learned potential (PET-OMat) chose its cut.", "The values leave out spin–orbit coupling.", "The remaining notes are on the crystal's structure and ground state.", "The gap in r²SCAN+rVV10 is typically 20 to 30% too narrow, by our tests.", "With spin–orbit coupling a gap in r²SCAN+rVV10 is usually too narrow, so it needn't be nearer the real one than the gap without."], "caution": "Some of these results are doubtful; see the notes after them.", "structure": {"cell": {"a": 4.278, "c": 42.023}, "sites": [["Mg", "3a", 0, 0, 0], ["Mg", "3a", 0, 0, 0.2403], ["Mg", "3a", 0, 0, 0.4936], ["Mg", "3a", 0, 0, 0.7467], ["Te", "3a", 0, 0, 0.3065], ["Se", "3a", 0, 0, 0.0611], ["Se", "3a", 0, 0, 0.5547], ["Se", "3a", 0, 0, 0.8078]], "relaxed_in": "r²SCAN+rVV10", "starting_structure": "a calculated one, made by putting other elements into a structure from the Materials Project or the Crystallography Open Database and relaxing it with the learned potential PET-OMat", "slab": {"atoms": 64, "thickness_A": 16.9, "surface_cell": {"a": 7.41, "b": 14.22, "gamma": 95.0}}}, "values": {"mean_surface_energy_J_per_m2": null, "ionisation_energy_eV": null, "electron_affinity_eV": null}, "ground_state": {"method": "r²SCAN+rVV10", "program": "dft", "energy_above_hull_meV_per_atom": 37, "magnetic_order": "none"}, "notes_on_the_results": {"notes": ["As cut, the slab has an electric field inside, from a polar cut or from charge that passes between its sides, and it wasn't relaxed. Another termination of this face needn't have one. Such a field tilts a slab's levels, and makes its energy depend on its thickness. So its figures are unreliable, and none is given as a value.", "The cut breaks 5.7 Mg–Se (2.60 Å) and 2.9 Mg–Te (2.72 to 2.78 Å) bonds per nm², for the two new faces together."], "on_the_method": {"known_error": "None applies, since it gives no value."}}, "run_times": {"this_property": ["The learned potential PET-OMat, first guess at the structure, which DFT may not use (8 atoms): 7 s on 4 vCPUs (Intel Xeon).", "The learned potential PET-OMat, screening and relaxations of candidate slabs, 4 runs (at most 128 atoms): from 63 s (1 face) to 3.4 min (13 faces) on 16 vCPUs, summing to 6.9 min.", "r²SCAN+rVV10 relaxation in a fixed cell, 4 runs (cell with vacuum, 4 steps): from 26 s (40 atoms, 4 k-points) to 82 s (64 atoms, 6 k-points) on 16 vCPUs, summing to 3.7 min.", "r²SCAN+rVV10 single point, 9 runs: from 8 s (8 atoms, 60 k-points) to 4.5 min (40 atoms, 5 k-points, cell with vacuum) on 4 vCPUs, summing to 8.4 min.", "r²SCAN+rVV10 single point, 16 runs: from 19 s (40 atoms, 3 k-points, cell with vacuum) to 9.6 min (128 atoms, 16 k-points, cell with vacuum) on 16 vCPUs, summing to 36 min.", "r²SCAN+rVV10 single point with band energies, 2 runs (64 atoms, cell with vacuum): 2.4 min (5 k-points, bands at 15 k-points) and 2.4 min (6 k-points, bands at 17 k-points) on 16 vCPUs (AMD EPYC).", "r²SCAN+rVV10 single point with band energies (8 atoms, 49 k-points, bands at 1 k-point): 10 s on 4 vCPUs (AMD EPYC).", "HSE06 single point with band energies (8 atoms, 49 k-points, bands at 1 k-point): 29 s on 16 vCPUs (Intel Xeon).", "HSE06 single point, 2 runs (40 atoms, cell with vacuum): 5.4 min (2 k-points) and 8.0 min (3 k-points) on 16 vCPUs.", "Together these used 18 vCPU-hours.", "These runs were for 6 cuts of its faces together."]}}